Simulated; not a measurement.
{"formula": "C12H16CoN6O2S2", "space_group": "P-1", "property": "band gap", "method": {"name": "HSE06, without phonons or spin–orbit coupling", "program": "dft", "known_error": "In our tests on 44 magnetic insulators of 3d metals, HSE06 missed the measured gap, mostly an edge of absorption, by 0.7 eV on average, and was usually too wide."}, "notes": ["The least direct gap is taken within one spin.", "HSE06's band edges were sought on its k-mesh, at points where the ground state's bands lie at or near their edges, and where its own levels pointed to a narrower gap. So a place that symmetry doesn't fix is usually taken from those bands, and is only rough.", "Excitations within a partly filled d shell can absorb light far below this gap.", "Coordinates of k are in the reciprocal axes of the conventional cell.", "The remaining notes are on the crystal's structure and ground state.", "r²SCAN+rVV10 can choose the wrong magnetic order, or give one to a crystal that really has none."], "caution": "The crystal's structure or ground state is in some doubt; see the notes after the results.", "values": {"band_gap_eV": 3.0, "gap_type": "between opposite spins", "valence_top_at": "zone-boundary point k = (0, 0, 0.5)", "conduction_bottom_at": "zone-boundary point k = (0.5, −0.5, 0)", "least_direct_gap_eV": 3.12, "least_direct_gap_at": "near k = (−0.33, 0.33, 0.33)"}, "structure": {"cell": {"a": 6.784, "b": 7.871, "c": 9.066, "alpha": 109.25, "beta": 111.58, "gamma": 98.94}, "sites": [["Co", "1a", 0, 0, 0], ["C", "2i", 0.1017, 0.309, 0.8837], ["C", "2i", 0.1167, 0.8031, 0.6885], ["C", "2i", 0.1918, 0.4889, 0.9004], ["C", "2i", 0.3128, 0.4071, 0.1769], ["C", "2i", 0.4089, 0.5869, 0.194], ["C", "2i", 0.4192, 0.2603, 0.6346], ["O", "2i", 0.3023, 0.9804, 0.1535], ["N", "2i", 0.0381, 0.8613, 0.783], ["N", "2i", 0.1597, 0.2698, 0.0236], ["N", "2i", 0.3431, 0.6269, 0.0541], ["H", "2i", -0.0206, 0.1964, 0.7589], ["H", "2i", 0.1398, 0.5222, 0.7877], ["H", "2i", 0.2868, 0.1821, 0.6507], ["H", "2i", 0.3407, 0.8643, 0.1074], ["H", "2i", 0.3579, 0.3741, 0.2896], ["H", "2i", 0.3453, 0.3176, 0.5409], ["H", "2i", 0.4426, 0.0816, 0.2404], ["H", "2i", 0.4937, 0.158, 0.5799], ["S", "2i", 0.2234, 0.7206, 0.5567]], "relaxed_in": "r²SCAN+rVV10", "starting_structure": "a measured one from the Crystallography Open Database"}, "ground_state": {"method": "r²SCAN+rVV10", "program": "dft", "energy_above_hull_meV_per_atom": 208, "band_gap_eV": 1.51, "magnetic_order": "ferromagnetic", "kind_of_order_is_decided_in_this_method": false}, "notes_on_the_results": {"notes": ["The valence top is in the minority spin, and the conduction bottom in the other.", "The remaining notes are on the crystal's structure and ground state.", "Its volume ends 7% smaller than in the measured structure from which it began. The calculation leaves out thermal and zero-point expansion.", "The magnetic order is undecided, since the lowest states are too close to rank with confidence.", "With one of its ions in another spin state, the crystal lies lower than in the state to which the values belong."]}, "run_times": {"this_property": ["HSE06 single point with band energies (39 atoms, 3×3×3 k-mesh, bands at 9 k-points, spin-polarised): 89 s on 16 vCPUs (AMD EPYC)."]}}